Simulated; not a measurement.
{"formula": "NiSe2", "space_group": "Pa-3", "property": "relaxed structure and ground state", "method": {"name": "optB88-vdW", "program": "VASP 6.6.1", "in_general": "The crystal is relaxed with density functional theory in VASP, a plane-wave PAW code, using optB88-vdW, a nonlocal van der Waals functional, with spin. DFT starts from a learned potential's guess (PET-MAD or PET-OMat) where that lies near the starting structure, and from the starting structure too where the guess goes far. A few collinear magnetic orders are tried wherever a moment survives, and the relaxation keeps the starting symmetry unless such an order lowers it. All this is at 0 K, for perfectly ordered crystals, without zero-point energy, spin–orbit coupling or a Hubbard U. VASP gives the energies, forces and stresses, and our own optimiser moves the atoms and the cell, with the stress corrected for the finite cutoff."}, "values": {"volume_Å3_per_atom": 17.65, "density_g_per_cm3": 6.8, "formation_energy_eV_per_atom": -0.256, "band_gap_eV": 0.0, "magnetic_order": "none"}, "structure": {"cell": {"a": 5.96}, "sites": [["Ni", "4a", 0, 0, 0], ["Se", "8c", 0.3754, 0.3754, 0.3754]], "relaxed_in": "optB88-vdW", "starting_structure": "a measured one from the Crystallography Open Database", "before_relaxation": {"space_group": "Pa-3", "cell": {"a": 5.961}, "sites": [["Ni", "4a", 0, 0, 0], ["Se", "8c", 0.38, 0.38, 0.38]]}}, "measured": ["Measured at an unlisted temperature: a = 5.961 Å (Adachi et al., Journal of the Physical Society of Japan 26, 631, 1969; COD 1537617). The relaxed volume is 0.1% smaller. In the measured cell, the relaxed fractional coordinates put every atom within 0.05 Å of its measured place. One Se atom's nearest Se in the measured crystal lies at 2.48 Å, and in the relaxed one those two lie 2.57 Å apart. Either the calculation or the measurement may be at fault, since published coordinates are often much less sure than the cell."], "notes_on_the_results": {"notes": ["Relaxed NiSe₂: space group Pa-3, 12 atoms in the primitive cell, 17.65 Å³ per atom, 6.80 g/cm³", "Neighbours: Ni has 6 Se at 2.47 Å [NiSe₆ octahedron, angles 85 to 95°]. Se has 3 Ni at 2.47 Å and 1 Se at 2.57 Å.", "Formation energy: −0.256 eV per atom, from ferromagnetic fcc Ni (space group Fm-3m) and trigonal Se (space group P3_121).", "Magnetism: no moments. No lower state came from starting with parallel or opposed spins.", "Band gap (optB88-vdW): none, so it is a metal. The density of states at the Fermi level, averaged over about 0.1 eV, is 0.56 per eV per atom."]}, "run_times": {"this_calculation": ["VASP, optB88-vdW single point, 8 runs (12 atoms): from 42 s (3×3×3 k-mesh, spin-polarised, light settings) to 2.4 min (108 k-points, spin-polarised, light settings) on 16 vCPUs, summing to 11 min.", "VASP, optB88-vdW single point, 3 runs (24 atoms, spin-polarised, light settings): from 5.0 min (4×4×4 k-mesh) to 7.0 min (64 k-points) on 32 vCPUs, summing to 18 min.", "The learned potential PET-OMat, finite-difference Hessian to precondition DFT's relaxation (12 atoms): 12 s on 4 vCPUs (AMD EPYC).", "VASP, optB88-vdW relaxation (12 atoms, 5×5×5 k-mesh, 5 steps): 4.4 min on 16 vCPUs (AMD EPYC).", "VASP, optB88-vdW single point with band energies (12 atoms, 250 k-points, bands at 48 k-points): 2.1 min on 16 vCPUs (AMD EPYC).", "Together these used 14 vCPU-hours."]}}